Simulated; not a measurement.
{"formula": "Rb2ReI2Cl4", "space_group": "C2/m", "property": "band gap", "method": {"name": "HSE06, without phonons or spin–orbit coupling", "program": "dft", "known_error": "In our one test on a magnet of a 4d or 5d metal HSE06's gap was about 2 eV wider than the measured one, and in 44 magnetic insulators of 3d metals it missed by 0.7 eV on average."}, "notes": ["Whether the gap is direct is judged in the zone of the magnetic cell, which is twice as large as the crystal's primitive cell and folds its bands.", "Excitations within a partly filled d shell can absorb light far below this gap.", "Spin–orbit coupling, which is left out, may change this gap.", "The remaining notes are on the crystal's structure and ground state.", "The magnetic orders were compared without spin–orbit coupling, which is strong on Re, and can change which is lowest.", "r²SCAN+rVV10 can choose the wrong magnetic order, or give one to a crystal that really has none."], "values": {"band_gap_eV": 2.83, "gap_type": "indirect", "least_direct_gap_eV": 2.89, "band_gap_with_spin_orbit_eV": null}, "structure": {"cell": {"a": 12.597, "b": 7.423, "c": 7.539, "beta": 125.71}, "sites": [["Rb", "4i", 0.2526, 0, 0.778], ["Re", "2a", 0, 0, 0], ["I", "4i", 0.2653, 0, 0.303], ["Cl", "8j", 0.0195, 0.2253, 0.7986]], "relaxed_in": "r²SCAN+rVV10", "starting_structure": "a calculated one, made by putting other elements into a structure from the Materials Project or the Crystallography Open Database and relaxing it with the learned potential PET-OMat"}, "ground_state": {"method": "r²SCAN+rVV10", "program": "dft", "energy_above_hull_meV_per_atom": 22, "band_gap_eV": 1.91, "band_gap_with_spin_orbit_eV": 1.68, "magnetic_order": "antiferromagnetic"}, "notes_on_the_results": {"notes": ["HSE06 with spin–orbit coupling isn't set up here for magnets. The change that the coupling makes in r²SCAN+rVV10 would leave a gap of 2.60 eV, but what it does to this partly filled shell there needn't hold in HSE06."]}, "run_times": {"this_property": ["HSE06 single point with band energies (18 atoms, 18 k-points, bands at 8 k-points, spin-polarised): 27 s on 32 vCPUs (AMD EPYC)."]}}